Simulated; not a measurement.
{"formula": "InAlN2", "space_group": "Pmc2_1", "property": "point defect", "of": {"defect": "Al on In's site"}, "method": {"name": "r²SCAN supercell at one k-point, searched from several starting structures in PBEsol, corrected for its size, and set against HSE06's band edges", "program": "VASP 6.6.1, with our DFT code for the band edges and the permittivity, and pydefect 0.10.1 for the correction", "known_error": "This sort of defect wasn't checked systematically, but donors' levels deeper than 0.1 eV were 0.4 eV from measured ones on average, and anion vacancies' 0.6 eV; formation energies were 0.5 eV off for Schottky and Frenkel pairs, nearly all in halides, and a like calculation of neutral oxygen vacancies was 0.8 eV off."}, "notes": ["Charges from +2 to −2 were calculated, in a supercell of 64 atoms whose images lie 10.3 Å apart. There, at one mean-value k-point, away from Γ, VASP relaxed 13 defect structures with PBEsol, and then, with r²SCAN, the best at each charge that the defect held. A relaxation stops, often at its first step in the second functional, once it is predicted to gain under 4 meV more in the first or 8 meV in the second, and that gain is counted. One that runs out of steps may have up to 50 meV left. The size correction (after Kumagai and Oba) uses a static permittivity of 9.6 to 11.0 by axis.", "An electron that might trap itself beside it wasn't sought. Only the nearest neighbours are listed, so longer bonds may be left out. HSE06 often makes so wide a gap too narrow, by a few tenths of an eV or, in the widest, by over 2 eV, so levels may lie further from one edge or both than is given, and one just inside the true gap may be missed. The edges' error also passes into the formation energies of charged states, and of those with a shallow or localised carrier.", "The remaining notes are on the crystal's structure and ground state.", "The gap in r²SCAN is typically 20 to 30% too narrow, by our tests."], "caution": "Some of these results are doubtful; see the notes after them.", "values": {"host_band_gap_eV": 2.5, "stable_charges": [0], "transition_levels": [], "formation_energy_with_fermi_level_at_valence_band_top_eV": {"0": 0.25}, "formation_energy_with_fermi_level_in_mid_gap_eV": 0.25, "growth_for_these_energies": {"chemical_potentials_from_elements_at_0_K_eV": {"Al": -3.06, "In": 0.0}, "in_equilibrium_with": ["the phases into which the crystal would decompose, in its place", "elemental In", "solid AlN from the Materials Project"]}}, "structure": {"cell": {"a": 3.294, "b": 5.771, "c": 5.372}, "sites": [["In", "2a", 0, 0.176, 0], ["Al", "2b", 0.5, 0.3394, 0.4984], ["N", "2a", 0, 0.1893, 0.5937], ["N", "2b", 0.5, 0.3659, 0.1484]], "relaxed_in": "r²SCAN", "starting_structure": "an ordered model of a disordered alloy, made by putting other elements into a structure from the Materials Project or the Crystallography Open Database and relaxing it with the learned potential PET-OMat"}, "ground_state": {"method": "r²SCAN", "program": "our DFT code", "energy_above_hull_meV_per_atom": 39, "magnetic_order": "none"}, "notes_on_the_results": {"notes": ["Aligned by the mean electrostatic potential, HSE06's valence-band top lies 0.58 eV below r²SCAN's, and its conduction-band bottom 0.13 eV above r²SCAN's, whose gap is 1.80 eV with the supercell's settings. Unless it is said below, a deep level stays put while those edges move, so its depth changes by that edge's shift.", "The defect is neutral at every Fermi level, with no level in the gap.", "At a charge of 0, it has 4 N at 1.92 to 1.97 Å, where In had 4 N at 2.13 to 2.18 Å.", "By these energies the crystal can't form from N₂ at 1000 K and 1 bar (−1.03 eV for N), so, of the growths that its competing phases allow, the one that needs the least of that gas is taken, whether or not it is the best. These energies put the crystal 39 meV per atom above its competing phases of other formulas, so it is taken as level with them, which narrows the chemical potentials' range or fixes them.", "The remaining notes are on the crystal's structure and ground state.", "Another structure of this formula, one from the Materials Project in space group Pna2_1, lies 26 meV per atom below the crystal."]}, "run_times": {"this_property": ["Our DFT code, r²SCAN single point (8 atoms, 90 k-points): 6 s on 4 vCPUs (AMD EPYC).", "Our DFT code, HSE06 single point with band energies (8 atoms, 108 k-points, bands at 2 k-points): 31 s on 16 vCPUs (AMD EPYC).", "Our DFT code, r²SCAN single point with band energies (8 atoms, 250 k-points, bands at 4 k-points): 8 s on 4 vCPUs (AMD EPYC).", "Our DFT code, r²SCAN DFPT Γ-point phonons, permittivity and Born charges with their ground state (8 atoms, 144 k-points, further k-points of its own for the field's response): 22 s on 16 vCPUs (AMD EPYC).", "pydefect, finite-size charge corrections, 14 runs: 2 to 3 s each on 4 vCPUs (AMD EPYC), summing to 29 s.", "Its runs, timed or not, include those on the perfect crystal, and any on an element, but not those behind its hull of competing phases."]}}